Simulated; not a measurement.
{"formula": "Bi3In3S8", "space_group": "R-3m", "property": "optical response and colour of a metal", "method": {"name": "r²SCAN+rVV10", "program": "dft", "known_error": "In our tests on 21 metals, its reflectance near 633 nm missed the measured one by 4 percentage points in the median, but by 19 to 28 in copper, TiN and AuAl₂, and in an earlier test by 38 in VN."}, "notes": ["The spectrum is that of independent particles, without local fields or spin–orbit coupling. The free electrons' damping isn't calculated, but taken as 0.1 eV. The transitions between bands are smeared by 0.1 eV, and their lifetimes, which would smooth peaks and dips, are left out.", "A reflectance is a flat surface's at normal incidence, and the colour is that of its mirror reflection in daylight. They and ε are means over polarisations. The film is free-standing and has that mean ε, and the sunlight is AM1.5G. The sphere is far smaller than the wavelength, and a value for a range is a mean over photon energy.", "The lowest plasmon is taken as the first energy at which ε₁ rises through zero with an ε₂ under 2, or under 5 if that zero is sharp. The strongest peak of energy loss can lie far higher."], "values": {"unscreened_plasma_energy_of_free_electrons_eV": 2.91, "least_unscreened_plasma_energy_over_polarisations_eV": 2.35, "polarisation_of_plasmon_and_onset": "across c", "lowest_plasmon_eV": 1.03, "interband_onset_eV": null, "width_of_clear_window_above_plasmon_eV": 0.0, "reflectance_percent": {"450 nm": 31, "550 nm": 27, "633 nm": 27, "650 nm": 27}, "permittivity_at_633_nm": {"ε1": 7.9, "ε2": 4.2}, "interband_ε2": {"0.5 eV": 5.7, "0.75 eV": 4.0, "1 eV": 1.9, "1.25 eV": 3.3, "1.5 eV": 2.8, "2 eV": 4.1, "3 eV": 5.3, "5 eV": 10}, "colour_CIELAB": {"L*": 59, "a*": 2, "b*": -5, "C*": 5}, "sunlight_absorbed_by_an_opaque_piece_percent": 70, "daylight_through_a_10_nm_film_percent": 60, "width_of_hyperbolic_range_eV": 0.0, "absorption_of_a_small_sphere_in_water_um2_per_um3": {"400 to 700 nm": 6.1, "700 to 1350 nm": 6.8}, "mean_interband_ε2_from_800_to_2500_nm": 3.5}, "structure": {"cell": {"a": 8.145, "c": 19.346}, "sites": [["Bi", "9d", 0.5, 0, 0.5], ["In", "3a", 0, 0, 0], ["In", "6c", 0, 0, 0.3817], ["S", "6c", 0, 0, 0.2487], ["S", "18h", 0.1568, 0.8432, 0.0806]], "relaxed_in": "r²SCAN+rVV10", "starting_structure": "a calculated one from the Alexandria database"}, "ground_state": {"method": "r²SCAN+rVV10", "program": "dft", "energy_above_hull_meV_per_atom": 125, "magnetic_order": "none"}, "notes_on_the_results": {"notes": ["The free electrons' plasma energy is 2.91 eV (3.2 across c and 2.3 along c). The plasmon is given for light polarised across c, where the crystal conducts best. With the transitions between bands, the lowest plasmon lies at 1.03 eV, where that polarisation's ε₁ rises through zero and ε₂, with the free electrons' part, is 2.8. With such a loss a zero counts only if its width is under a fifth of its energy, and this one's width is 0.18 eV, which depends on the assumed damping. By axis, the lowest plasmons are: 1.03 eV across c and none under 8 eV (a zero at 0.75 eV is too damped) along c.", "Up to 8 eV, the mean ε₂ of the transitions between bands has a local peak of 17 at 4.1 eV. For light polarised across c, the ε₂ of the transitions between bands is already over 1 at 0.3 eV, the lowest energy that is looked at, so no onset is given. It is over 1 at the plasmon, so no clear window, in which it would stay under 1, opens there.", "At 633 nm, depending on the polarisation, it reflects 26% across c and 28% along c, a contrast of 2 points.", "Between 0.5 and 5 eV, a small sphere of it in water absorbs with its most prominent peak at 0.94 eV, where its cross-section for each volume is 18 μm² per μm³ and ε is −2.6 + 3.8i for the polarisation that absorbs most. By 5 eV that cross-section has risen further, to 52. The sphere's plasmon needs ε₁ near −3.5 and a small ε₂.", "From 0.76 eV to 1.02 eV, ε₁ is negative for one polarisation and positive for another, and that is the widest of several such stretches. But to count as hyperbolic it has to be larger in size than ε₂ in both, and no such range is 0.05 eV wide. Within that stretch it comes nearest at 0.89 eV, where ε is −4.1 + 4.6i across c and 2.5 + 2.9i along c.", "The remaining notes are on the crystal's structure and ground state.", "Spin–orbit coupling takes the ground state's density of states at the Fermi level from 0.22 to 0.32 per eV per atom."]}, "run_times": {"this_property": ["r²SCAN+rVV10 single point with independent-particle optics (14 atoms, 243 k-points, 102 empty bands): 6.2 min on 16 vCPUs (AMD EPYC)."]}}